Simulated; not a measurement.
{"formula": "Rb3TlCr2O8", "space_group": "P-3m1", "property": "effective masses", "method": {"name": "r²SCAN without spin–orbit coupling or phonons, as the bare bands' conductivity masses, averaged over each edge's carriers at 300 K", "program": "The DFT code and BoltzTraP2 26.3.1"}, "notes": ["A carrier's mass is the harmonic mean over directions.", "The distance to the next band is the least at one k-point, among the states within 0.1 eV of the edge.", "Spin–orbit coupling on its heavy atoms can change the masses markedly.", "Values are capped at 50 mₑ. A heavier mass is only rough, and the interpolation's noise can make it far too light.", "The remaining notes are on the crystal's structure and ground state.", "In a chromate or an alkali metal's vanadate, the gap in r²SCAN can be too wide, as four were by 15 to 23% in our tests."], "caution": "Some of these results are doubtful; see the notes after them.", "values": {"electron_mass_mₑ": 4.9, "electron_masses_by_direction_mₑ": {"in the ab plane": 4.3, "along c": 6.8}, "electron_density_of_states_mass_mₑ": 8.4, "effective_density_of_conduction_states_at_300_K_per_cm3": 6.1e+20, "conduction_bottom_at": "L", "distance_to_the_next_conduction_band_eV": 0.0, "hole_mass_mₑ": 5.7, "hole_masses_by_direction_mₑ": {"in the ab plane": 3.8, "along c": "over 50"}, "hole_density_of_states_mass_mₑ": 8.7, "effective_density_of_valence_states_at_300_K_per_cm3": 6.4e+20, "valence_top_at": "H", "distance_to_the_next_valence_band_eV": 0.49}, "structure": {"cell": {"a": 6.145, "c": 8.122}, "sites": [["Rb", "1a", 0, 0, 0], ["Rb", "2d", "1/3", "2/3", 0.3269], ["Tl", "1b", 0, 0, 0.5], ["Cr", "2d", "1/3", "2/3", 0.7911], ["O", "2d", "1/3", "2/3", 0.9905], ["O", "6i", 0.1877, 0.8123, 0.7209]], "relaxed_in": "r²SCAN", "starting_structure": "a calculated one from the Alexandria database"}, "ground_state": {"method": "r²SCAN", "program": "dft", "energy_above_hull_meV_per_atom": 26, "magnetic_order": "none"}, "notes_on_the_results": {"notes": ["Holes, whose edge lies at H: 3.84 mₑ in the ab plane and 220 along c, with a harmonic mean of 5.72. Their density-of-states mass, with all bands and valleys, is 8.71 mₑ. At the edge's own wavevector, the next band lies 0.71 eV lower. Among the states within 0.1 eV of the edge, that vertical distance falls to about 0.49 eV."], "on_the_method": {"known_error": "We have no test on bands as narrow as its electrons' and holes', whose masses depend strongly on the functional, and whose real carriers often hop as small polarons."}}, "run_times": {"this_property": ["r²SCAN single point with band energies, 2 runs (14 atoms, 36 k-points): 10 s (bands at 6 k-points) and 13 s (bands at 31 k-points) on 4 vCPUs (AMD EPYC).", "r²SCAN single point with band energies, 3 runs (14 atoms, 36 k-points): from 7 s (bands at 155 k-points) to 27 s (bands at 320 k-points) on 16 vCPUs, summing to 60 s.", "BoltzTraP2, band interpolation and Boltzmann transport (14 atoms, 5 bands, 156 irreducible k-points): 5 s on 4 vCPUs (Intel Xeon).", "Together these used 18 vCPU-minutes."]}}